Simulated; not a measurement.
{"formula": "FePt8Ga2", "space_group": "C2/m", "property": "magnetocrystalline anisotropy and orbital moments", "method": {"name": "r²SCAN with spin–orbit coupling, in the projected form, by second variation, summed by tetrahedra", "program": "dft", "known_error": "On 20 ferromagnetic metals in our tests, given their measured structures and orders, it had the measured easy direction for 16 and the anisotropy constant within a factor of two for 10, but another order can reverse its sign. r²SCAN has no unique form for spins that can tilt. On 60 random magnets with small cells, in the DFT code but with smearing, older PAW data and coarser k-meshes, the spin–orbit part in its multicollinear form, which we trust less, differed from the projected form's by a median of 21%, and had the other sign for 6. In the projected form, second variation came within 10% of self-consistent runs for 56 of the 58 of those that had both."}, "notes": ["With so heavy an element, second variation can be a third off a self-consistent result.", "The anisotropy is for 0 K, and includes the dipolar energy. We haven't tested the orbital moments against measurements.", "An element's sites are numbered as they come in the structure.", "The remaining notes are on the crystal's structure and ground state.", "r²SCAN puts the magnetic metals Cr, Fe and Co too low in energy beside many of their compounds, so one that has been made can seem unstable, most of all where that element is among its competing phases.", "r²SCAN can give a metal moments that are too large, or that the real one lacks, and can choose the wrong order."], "caution": "Some of these results are doubtful; see the notes after them.", "structure": {"cell": {"a": 14.001, "b": 4, "c": 6.181, "beta": 108.31}, "sites": [["Fe", "2a", 0, 0, 0], ["Pt", "4i", 0.0957, 0, 0.4573], ["Pt", "4i", 0.1757, 0, 0.9322], ["Pt", "4i", 0.3496, 0, 0.7825], ["Pt", "4i", 0.4577, 0, 0.2646], ["Ga", "4i", 0.2841, 0, 0.3443]], "relaxed_in": "r²SCAN", "starting_structure": "a calculated one from the Alexandria database"}, "values": {"anisotropy_constant_MJ_per_m3": 0.03, "anisotropy_energy_meV_per_magnetic_atom": 0.03, "hard_axis": "[−0.40 0 1]", "direction_is_clear_of_the_k_point_error": false, "spin_magnetisation_T": 0.3, "orbital_moments_μB": {"spins along b": {"Fe": 0.055, "Pt1": 0.017, "Pt2": 0.022, "Pt3": 0.015, "Pt4": 0.032}, "spins along [0.46 0 1]": {"Fe": 0.06, "Pt1": 0.02, "Pt2": 0.033, "Pt3": 0.018, "Pt4": 0.035}}}, "ground_state": {"method": "r²SCAN", "program": "dft", "energy_above_hull_meV_per_atom": 87, "magnetic_order": "ferromagnetic"}, "notes_on_the_results": {"notes": ["Spin–orbit coupling is added to the collinear state by second variation. In r²SCAN the spin moments within atomic spheres are Fe 3.47, Pt1 0.09, Pt2 0.15, Pt3 0.09, Pt4 0.16 μB.", "The easiest direction comes out as b. Spins along [0.46 0 1] cost 0.030 meV per magnetic atom more, and along [−0.40 0 1], the hardest, 3.422. The barrier between the first two is K = 0.030 MJ/m³, to within about 0.301 from the k-points and how they are summed. K is too near its error, so which direction is easier isn't settled.", "In meV per magnetic atom, the energy along [0.46 0 1] less that along b is made of +0.62 from spin–orbit coupling in second variation with smearing, −0.62 from removing the smearing and +0.03 from the dipolar fields between the atoms (without a sample's shape). Half the change in each element's spin–orbit energy is Fe −0.13, Pt +0.38, Ga +0.01. That splits what two elements cause together equally between them, and would add up to the first part if second order were exact. Here the shares add up to +0.27, which is far from it, so they are at best a rough guide to which element causes the anisotropy.", "Orbital moments are means over a site's atoms, projected on orthogonalised (Löwdin) atomic orbitals, in second variation, and positive where parallel to the atom's spin.", "The anisotropy field 2|K|/M would be 0.246 T and the hardness 0.64, but no field, magnetic hardness or energy product is given as a value, since K's sign isn't settled.", "The dipolar part is summed over the spin density of the run without spin–orbit coupling. It leaves out each atom's field on itself, taking an atom to be all the points that lie nearest to it.", "In its projected form, r²SCAN sees the spin density only along the direction that is being tested, so a tilt of the spins away from that direction has no exchange field.", "The finest k-mesh has 7,290 points. The directions' energies are summed on it by tetrahedra, which have no smearing but converge more slowly with the k-mesh. The density, the spin and orbital moments and the elements' shares have a Gaussian smearing of 0.1 eV. The PAW data and the cutoff, of 627 eV, are the defaults of the DFT code."]}, "run_times": {"this_property": ["r²SCAN single point (11 atoms, 270 k-points, spin-polarised): 48 s on 8 vCPUs (Intel Xeon).", "NumPy and SciPy, dipolar sum over the spin density: 6 s on 8 vCPUs (Intel Xeon).", "r²SCAN single point with force-theorem magnetic anisotropy, continued from the converged state, 2 runs (11 atoms, 270 k-points, spin-polarised): 9.1 min (2,160-point k-mesh for the non-self-consistent bands) and 18 min (7,290-point k-mesh for the non-self-consistent bands) on 8 vCPUs (Intel Xeon).", "Together these used 3.7 vCPU-hours."]}}